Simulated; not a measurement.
{"formula": "Fe2VSn", "space_group": "Fm-3m", "property": "a calculation that gave no result", "of": "relaxed structure and ground state", "method": {"name": "OFR2", "program": "VASP 6.6.1", "in_general": "The crystal is relaxed with density functional theory in VASP, a plane-wave PAW code, using OFR2, a meta-GGA functional that takes the density's Laplacian in place of the orbitals' kinetic energy, with spin. DFT starts from a learned potential's guess (PET-MAD or PET-OMat) where that lies near the starting structure, and from the starting structure too where the guess goes far. A few collinear magnetic orders are tried wherever a moment survives, and the relaxation keeps the starting symmetry unless such an order lowers it. All this is at 0 K, for perfectly ordered crystals, without zero-point energy, spin–orbit coupling, a Hubbard U or long-range dispersion forces. VASP gives the energies, forces and stresses, and our own optimiser moves the atoms and the cell, with the stress corrected for the finite cutoff. In our tests 14 of 17 magnets with up to four atoms gave a result, for 4 to 38 core-hours each, and most larger ones hadn't after three hours on 16 CPUs. Its stress missed its energy's slope by enough to move the volumes of elemental H, Mn and Fe by 4 to 5%, and its forces on Zr were noisy by up to 0.08 eV/Å. Two elements that it doesn't take here converged in it to energies that seem too low by over 0.1 eV per atom, and a compound could do the same."}, "notes": ["Its times may leave out other runs that it had begun."], "structure": {"relaxed_in": null, "starting_structure": "a measured one from the Crystallography Open Database", "before_relaxation": {"space_group": "Fm-3m", "cell": {"a": 5.959}, "sites": [["Fe", "8c", 0.25, 0.25, 0.25], ["V", "4a", 0, 0, 0], ["Sn", "4b", 0.5, 0.5, 0.5]]}}, "notes_on_the_results": {"notes": ["The electrons settled in another state when the bands were calculated."]}, "run_times": {"this_calculation": ["VASP, OFR2 single point, 16 runs (light settings): from 33 s (4 atoms, 432 k-points) to 13 min (8 atoms, 256 k-points, spin-polarised) on 4 vCPUs, summing to 88 min.", "VASP, OFR2 single point, 2 runs (8 atoms, spin-polarised): 21 min (216 k-points, light settings) and 24 min (567 k-points) on 16 vCPUs.", "The learned potential PET-OMat, finite-difference Hessian to precondition DFT's relaxation, 5 runs: from 7 s (8 atoms) to 10 s (4 atoms) on 4 vCPUs, summing to 39 s.", "VASP, OFR2 relaxation, 3 runs (spin-polarised): from 9.6 min (4 atoms, 7×7×7 k-mesh, 3 steps) to 45 min (8 atoms, 245 k-points, 6 steps) on 16 vCPUs, summing to 73 min.", "VASP, OFR2 relaxation, with its SCF unconverged, 4 runs (8 atoms, 245 k-points, spin-polarised): 35 to 86 min each on 16 vCPUs, summing to 3.8 h.", "VASP, check of an input that wasn't run, unfinished, 4 runs: 2 to 3 s each on 16 vCPUs, summing to 9 s.", "VASP, OFR2 single point, with its SCF unconverged, 4 runs (8 atoms, spin-polarised): from 57 min (392 k-points) to 84 min (490 k-points) on 16 vCPUs (Intel Xeon), summing to 4.7 h.", "VASP, OFR2 single point with band energies, 3 runs (8 atoms, 567 k-points, bands at 123 k-points, spin-polarised): 11 to 23 min each on 16 vCPUs (AMD EPYC), summing to 49 min.", "Together these used 186 vCPU-hours."]}}